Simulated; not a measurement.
{"formula": "TlC3H2Se", "space_group": "P-1", "property": "band gap", "method": {"name": "HSE06, without phonons or spin–orbit coupling, but for the values that name the coupling", "program": "dft", "known_error": "In our tests on 56 compounds of Tl, Pb or Bi, HSE06 without spin–orbit coupling missed the measured gap by 0.5 eV on average, and was usually too wide."}, "notes": ["The change that spin–orbit coupling makes to the gap is from HSE06 made self-consistent with it.", "In our tests on 16 gaps under 4 eV, HSE06 with the coupling was 0.2 eV narrower than measured on average, and it can be 1 eV narrower in an ionic crystal.", "Coordinates of k are in the reciprocal axes of the conventional cell."], "structure": {"cell": {"a": 6.749, "b": 7.004, "c": 9.885, "alpha": 71.04, "beta": 86.13, "gamma": 88.98}, "sites": [["Tl", "2i", 0.0511, 0.1006, 0.1414], ["Tl", "2i", 0.4837, 0.4019, 0.852], ["C", "2i", 0.0201, 0.519, 0.3531], ["C", "2i", 0.1164, 0.3635, 0.5962], ["C", "2i", 0.1361, 0.3817, 0.4516], ["C", "2i", 0.3615, 0.8668, 0.5905], ["C", "2i", 0.3793, 0.8878, 0.4453], ["C", "2i", 0.4819, 0.9782, 0.6476], ["H", "2i", 0.2088, 0.2561, 0.67], ["H", "2i", 0.2518, 0.7623, 0.6594], ["H", "2i", 0.2423, 0.287, 0.4163], ["H", "2i", 0.2845, 0.7975, 0.4054], ["Se", "2i", 0.0479, 0.5431, 0.1538], ["Se", "2i", 0.4515, 0.9539, 0.8468]], "relaxed_in": "r²SCAN", "starting_structure": "a measured one from the Crystallography Open Database"}, "values": {"band_gap_eV": 2.14, "gap_type": "direct", "valence_top_at": "zone-boundary point k = (0.5, −0.5, 0)", "conduction_bottom_at": "zone-boundary point k = (0.5, −0.5, 0)", "least_direct_gap_eV": 2.14, "band_gap_with_spin_orbit_eV": 1.82, "least_direct_gap_with_spin_orbit_eV": 1.82}, "ground_state": {"method": "r²SCAN", "program": "dft", "energy_above_hull_meV_per_atom": 188, "band_gap_eV": 1.75, "band_gap_with_spin_orbit_eV": 1.46, "magnetic_order": "none"}, "notes_on_the_results": {"notes": ["The valence bands are as high at the zone-boundary point k = (0.5, 0.5, 0.5), to within 0.01 eV."]}, "run_times": {"this_property": ["HSE06 single point with band energies (28 atoms, 24 k-points, bands at 5 k-points): 50 s on 32 vCPUs (Intel Xeon).", "HSE06 single point with band energies (28 atoms, 12 k-points, bands at 2 k-points): 23 s on 16 vCPUs (AMD EPYC).", "HSE06+SOC single point with band energies (28 atoms, 12 k-points, bands at 2 k-points): 90 s on 32 vCPUs (AMD EPYC).", "Together these used 81 vCPU-minutes."]}}